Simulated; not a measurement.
{"material": "amorphous Si₄₀Sb₂₂Te₃₈", "family": "selector and phase-change alloys", "design": {"base": "Sb", "second": "Si", "second_percent": 40, "third": "Te", "third_percent": 38, "fourth": null, "fourth_percent": 0}, "nominal_atomic_percent": {"Sb": 22.0, "Si": 40.0, "Te": 38.0}, "method": "One cell of this glass, which learned potentials quenched from the melt and DFT then relaxed. One cell's values scatter about the glass's. The melts were cooled under a load, which was chosen to bring six trial glasses near their measured densities. So fast a quench leaves more disorder than a real glass has, and the composition may really crystallise or unmix. VASP then calculated the cells in r²SCAN+rVV10 at one k-point, without spin. A cell counts as relaxed if no force is over 0.15 eV/Å. A learned potential proposes how the ions follow a strain or a field, and directions in which it slides are pinned. That can leave one cell's modulus a fifth too high. The moduli are Voigt's averages, an upper bound. Neighbours are counted within 0.4 Å of the sum of their covalent radii but not across four-membered rings, and their means are over the atoms. The mean bond length averages each kind of bond's median. The formation energy is from the elements' crystals and molecules, whose runs had their own cutoff and k-meshes, with no correction. The electrons' responses are plain r²SCAN's. The spectrum is of independent electrons on a finer mesh, with the empty bands raised by HSE06's shift. Tauc's line is fitted where α is 100,000 to 400,000 per cm. The index is at 1550 nm, from that spectrum alone. The index leaves out the defects' absorption, below the Tauc gap or under 0.25 eV in r²SCAN. A nearly gapless cell's index can be a fifth from the others'.", "check_against_measurements": {"summary": "Against measurements on chalcogenide films and glasses, this method's mean error, and its root-mean-square error in a change, were: density 3% low and 4% (32 cases, and 1 with no value); Young's modulus 14% low and 20% (32 cases); index 7% high and 11% (18 cases); dielectric constant κ 4% high and 24% (8 cases, and 2 with no value); Tauc gap 22% low and 29% (27 cases). Over amorphous materials of all sorts, they were 1% high and 2% for 50 bond lengths, and 1% high and 13% for 53 coordination numbers. Between like materials the Tauc gap did no better than predicting no change. There were too few cases to judge dielectric constant κ. No formation energy or thermal conductivity was compared.", "properties": {"density": {"bar": "met", "least_change_taken_as_resolved": "10%"}, "Young's modulus": {"bar": "missed, with an error in a change of 20%, against a bar of 13% and 44% for predicting no change", "least_change_taken_as_resolved": "22%"}, "refractive index": {"bar": "missed, with an error in a change of 11%, against a bar of 3.5% and 22% for predicting no change", "least_change_taken_as_resolved": "13%"}, "mean bond length": {"bar": "missed, with an error in a change of 2.7% among films, against a bar of 2% and 22% for predicting no change", "least_change_taken_as_resolved": "4%"}, "mean coordination number": {"bar": "missed, with an error in a change of 13% (15% among films), against a bar of 10% and 69% for predicting no change", "least_change_taken_as_resolved": "17%"}}, "failed": {"Tauc gap, between like materials": "an error in a change of 29%, against a bar of 9% and 24% for predicting no change"}}, "atoms_in_the_cell": {"Sb": 22, "Si": 40, "Te": 38}, "density_g_per_cm3": 4.551, "youngs_modulus_gpa": 30.98, "mean_coordination": 3.04, "mean_bond_length_angstrom": 2.582, "formation_energy_ev_per_atom": 0.087, "static_dielectric_constant": 16.264, "refractive_index": 3.81, "tauc_gap_ev": 0.867, "bulk_modulus_gpa": 20.927, "shear_modulus_gpa": 12.36, "electronic_dielectric_constant": 12.175, "hse06_gap_between_levels_at_gamma_ev": 0.966, "failures": [], "structure_from_the_learned_potential": {"cubic_cell_side_angstrom": 14.625, "positions_angstrom": {"Sb": [[5.679, 8.359, 7.375], [0.084, 5.832, 4.879], [5.603, 3.379, 10.745], [3.012, 6.556, 4.12], [12.355, 3.821, 2.005], [6.17, 6.644, 4.666], [1.052, 11.006, 3.524], [8.387, 11.579, 11.621], [7.539, 0.83, 4.417], [4.777, 13.296, 10.9], [1.24, 5.205, 13.451], [8.675, 3.296, 5.456], [14.1, 7.012, 2.292], [11.509, 4.33, 10.914], [1.528, 3.243, 4.698], [5.635, 2.252, 0.034], [2.319, 10.253, 12.382], [3.005, 7.998, 8.324], [0.483, 7.346, 11.534], [3.492, 11.396, 9.053], [13.247, 8.02, 7.098], [8.529, 1.875, 1.884]], "Si": [[11.105, 8.447, 10.453], [4.512, 7.547, 0.25], [7.663, 11.357, 9.152], [3.171, 2.429, 11.371], [5.639, 8.744, 11.434], [0.931, 0.393, 7.73], [9.955, 7.495, 2.922], [7.668, 7.658, 11.841], [7.505, 5.971, 13.501], [9.676, 5.388, 14.281], [8.49, 0.698, 9.726], [4.561, 9.384, 13.42], [8.374, 8.52, 1.411], [5.718, 4.4, 13.139], [5.016, 3.443, 2.25], [4.553, 9.972, 5.589], [10.188, 5.346, 1.954], [10.665, 12.788, 11.894], [3.434, 8.256, 2.209], [12.459, 6.751, 11.482], [1.224, 8.984, 1.922], [8.519, 4.204, 3.012], [1.209, 3.802, 11.255], [9.117, 10.093, 7.829], [3.095, 0.482, 10.071], [6.52, 5.228, 2.527], [6.707, 6.895, 0.841], [3.815, 5.823, 13.407], [4.793, 9.991, 3.183], [9.424, 9.229, 11.998], [5.69, 10.058, 9.398], [11.112, 1.475, 2.229], [6.861, 10.304, 1.956], [13.658, 0.568, 5.037], [10.592, 13.082, 14.231], [8.737, 7.493, 4.935], [0.879, 5.494, 9.67], [9.932, 9.161, 14.291], [9.608, 7.937, 8.701], [12.372, 10.271, 9.692]], "Te": [[4.342, 12.316, 6.476], [8.222, 13.649, 0.238], [4.143, 6.73, 10.953], [2.079, 9.181, 5.651], [7.059, 1.116, 11.795], [14.01, 2.27, 6.917], [2.94, 1.815, 13.827], [13.243, 5.515, 8.476], [7.96, 6.34, 9.721], [0.337, 9.945, 14.377], [0.295, 1.352, 3.012], [11.227, 0.204, 4.454], [13.692, 2.465, 11.179], [10.585, 3.254, 13.447], [2.591, 5.246, 7.819], [5.952, 11.207, 14.401], [2.832, 12.959, 12.965], [12.181, 4.32, 4.742], [11.6, 7.137, 14.004], [11.313, 11.332, 7.651], [11.345, 10.962, 0.749], [4.874, 1.546, 3.9], [0.781, 14.111, 10.068], [12.906, 11.645, 11.713], [10.284, 6.514, 6.711], [10.853, 0.197, 10.446], [8.348, 9.992, 5.399], [8.907, 2.8, 8.595], [2.665, 4.344, 2.156], [3.34, 1.197, 7.64], [8.114, 12.388, 2.723], [12.292, 0.154, 0.396], [0.044, 9.634, 8.939], [7.305, 13.677, 8.146], [6.377, 4.568, 6.503], [12.146, 8.69, 3.455], [0.093, 13.203, 6.189], [3.451, 12.095, 2.658]]}}, "structure_relaxed_by_dft": {"cubic_cell_side_angstrom": 14.669, "positions_angstrom": {"Sb": [[5.229, 8.351, 7.239], [0.262, 5.903, 4.745], [5.55, 3.32, 10.891], [3.157, 6.538, 4.093], [12.473, 3.878, 1.907], [6.412, 6.713, 4.652], [1.044, 11.362, 3.181], [8.296, 11.551, 11.61], [7.788, 0.956, 4.392], [4.758, 13.282, 10.863], [1.201, 5.214, 13.573], [8.912, 3.425, 5.518], [14.147, 7.169, 2.247], [11.553, 4.391, 10.88], [1.593, 3.227, 4.806], [5.685, 2.2, 0.16], [2.383, 10.267, 12.399], [2.514, 7.776, 8.313], [0.529, 7.314, 11.604], [3.437, 11.484, 8.953], [14.426, 8.004, 7.135], [8.649, 1.977, 1.781]], "Si": [[11.099, 8.503, 10.513], [4.53, 7.54, 0.278], [7.551, 11.251, 9.145], [3.141, 2.363, 11.599], [5.577, 8.709, 11.439], [0.864, 0.376, 7.799], [10.051, 7.533, 2.914], [7.631, 7.65, 11.822], [7.487, 5.958, 13.508], [9.661, 5.394, 14.302], [8.383, 0.598, 9.859], [4.59, 9.355, 13.479], [8.389, 8.493, 1.439], [5.707, 4.346, 13.292], [5.17, 3.469, 2.368], [4.352, 10.118, 5.501], [10.29, 5.397, 1.925], [10.545, 12.827, 11.952], [3.399, 8.286, 2.196], [12.506, 6.81, 11.517], [1.229, 9.128, 1.852], [8.685, 4.219, 3.038], [1.196, 3.736, 11.401], [9.121, 10.094, 7.868], [3.043, 0.472, 10.224], [6.683, 5.244, 2.546], [6.734, 6.876, 0.829], [3.803, 5.788, 13.52], [4.769, 10.01, 3.142], [9.382, 9.229, 12.026], [5.536, 9.968, 9.348], [11.222, 1.519, 2.128], [6.882, 10.273, 1.997], [13.738, 0.565, 5.005], [10.504, 13.137, 14.292], [8.938, 7.466, 4.993], [0.975, 5.385, 9.776], [9.88, 9.177, 14.327], [9.677, 7.96, 8.714], [12.294, 10.368, 9.744]], "Te": [[4.44, 12.452, 6.431], [8.163, 13.701, 0.365], [4.108, 6.643, 11.086], [1.826, 9.647, 5.335], [6.99, 1.04, 11.958], [14.032, 2.286, 6.884], [2.928, 1.791, 14.065], [13.443, 5.626, 8.506], [7.86, 6.462, 9.602], [0.306, 9.8, 14.254], [0.398, 1.369, 3.024], [11.328, 0.216, 4.338], [13.7, 2.453, 11.161], [10.605, 3.295, 13.383], [2.739, 4.985, 7.984], [6.113, 11.119, 14.401], [2.881, 12.948, 13.035], [12.3, 4.366, 4.654], [11.582, 7.157, 14.029], [11.247, 11.432, 7.708], [11.238, 11.012, 0.787], [5.065, 1.572, 4.031], [0.731, 14.12, 10.158], [12.778, 11.683, 11.839], [10.639, 6.719, 6.741], [10.78, 0.178, 10.499], [8.268, 9.916, 5.509], [8.563, 2.713, 8.683], [2.801, 4.357, 2.275], [3.26, 1.238, 7.792], [8.0, 12.411, 2.827], [12.331, 0.096, 0.307], [0.018, 9.998, 9.227], [7.254, 13.633, 8.247], [6.537, 4.603, 6.496], [12.206, 8.821, 3.423], [0.069, 13.24, 6.207], [3.615, 12.219, 2.506]]}}, "run_times": ["melt and quench on a learned NEP in LAMMPS, and an anneal on PET-MAD-S 1.6, 6 runs (100 atoms): 1,196 to 1,232 s each on 4 vCPUs (AMD EPYC).", "r²SCAN+rVV10 relaxation in VASP, 6 runs (100 atoms): 550 to 938 s each on 16 vCPUs (AMD EPYC, Intel Xeon).", "r²SCAN response to a field in VASP, with no result, 2 runs: 100 to 133 s each on 16 vCPUs (AMD EPYC).", "r²SCAN+rVV10 elastic constants in VASP, 6 runs (100 atoms): 564 to 1,254 s each on 16 vCPUs (AMD EPYC, Intel Xeon).", "HSE06 levels in VASP, 4 runs (100 atoms): 128 to 305 s each on 16 vCPUs (AMD EPYC, Intel Xeon).", "r²SCAN optical spectrum in VASP, 4 runs (100 atoms): 357 to 966 s each on 16 vCPUs (AMD EPYC, Intel Xeon).", "r²SCAN response to a field in VASP, 2 runs (100 atoms): 2,267 to 2,916 s each on 16 vCPUs (AMD EPYC).", "r²SCAN+rVV10 force constants in VASP, 2 runs (100 atoms): 495 to 603 s each on 16 vCPUs (AMD EPYC, Intel Xeon)."]}